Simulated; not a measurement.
{"formula": "Mg5MnSe6", "space_group": "C2/m", "property": "band gap", "method": {"name": "HSE06, without phonons or spin–orbit coupling", "program": "dft", "known_error": "In our tests on eight chalcogenides of divalent manganese, HSE06 missed the measured gap by 0.3 eV on average, and was about 1 eV too narrow in the one oxide."}, "notes": ["Whether the gap is direct is judged in the zone of the magnetic cell, which is twice as large as the crystal's primitive cell and folds its bands.", "Excitations within a partly filled d shell can absorb light far below this gap.", "The remaining notes are on the crystal's structure and ground state.", "r²SCAN can choose the wrong magnetic order, or give one to a crystal that really has none."], "structure": {"cell": {"a": 6.698, "b": 11.601, "c": 6.698, "beta": 109.46}, "sites": [["Mg", "2a", 0, 0, 0], ["Mg", "4g", 0, 0.3337, 0], ["Mg", "4h", 0, 0.1668, 0.5], ["Mn", "2d", 0, 0.5, 0.5], ["Se", "4i", 0.2504, 0, 0.7493], ["Se", "8j", 0.2495, 0.3336, 0.7495]], "relaxed_in": "r²SCAN", "starting_structure": "a calculated one from the Alexandria database"}, "values": {"band_gap_eV": 2.52, "gap_type": "direct", "least_direct_gap_eV": 2.52}, "ground_state": {"method": "r²SCAN", "program": "dft", "energy_above_hull_meV_per_atom": 20, "band_gap_eV": 2.13, "magnetic_order": "antiferromagnetic"}, "run_times": {"this_property": ["HSE06 single point with band energies (24 atoms, 18 k-points, bands at 9 k-points, spin-polarised): 81 s on 32 vCPUs (AMD EPYC).", "PBEsol+U single point (24 atoms, 9 k-points, spin-polarised): 11 s on 4 vCPUs (AMD EPYC).", "HSE06 single point (24 atoms, 18 k-points, spin-polarised): 9.1 min on 16 vCPUs (AMD EPYC).", "Together these used 3.2 vCPU-hours."]}}